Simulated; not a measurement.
{"formula": "Mg2AlSbO6", "space_group": "R3", "property": "infrared spectrum", "method": {"name": "r²SCAN, from the harmonic vibrations at Γ and the Born charges", "program": "dft", "known_error": "In our tests of r²SCAN on 200 measured infrared and Raman lines of 41 crystals, half of the frequencies were within 1.6% and nine in ten within 7%, soft ones worst, but no intensity was compared with a measurement."}, "notes": ["By symmetry, the optical modes are 9A + 9E, seen in both Raman and infrared spectra.", "Only a few kinds of bond are examined in naming a mode's motion, so it may also stretch others.", "The lines are at their harmonic, transverse frequencies. Stability away from Γ wasn't calculated. Intensities are areas, averaged over directions and for a mole of the formula as it's written. A relative one has the largest as 100. Brackets give the direction of the field that is absorbed. Only the main shares of the kinetic energy are given.", "The values leave out spin–orbit coupling.", "The remaining notes are on the crystal's structure and ground state.", "The gap in r²SCAN is typically 20 to 30% too narrow, by our tests."], "structure": {"cell": {"a": 5.072, "c": 13.479}, "sites": [["Mg", "3a", 0, 0, 0], ["Mg", "3a", 0, 0, 0.4996], ["Al", "3a", 0, 0, 0.2111], ["Sb", "3a", 0, 0, 0.7088], ["O", "9b", 0.0453, 0.6994, 0.2784], ["O", "9b", 0.0508, 0.3579, 0.7806]], "relaxed_in": "r²SCAN", "starting_structure": "a calculated one from the Alexandria database"}, "values": {"infrared_active_lines": 18, "strongest_line_cm-1": 460, "its_intensity_km_per_mol": 1762, "total_intensity_km_per_mol": 7247, "highest_polar_longitudinal_frequency_cm-1": 793, "lines": [{"frequency_cm-1": 240, "symmetry": "A (∥ c)", "relative_intensity": 0, "raman_active": true, "kinetic_energy": "Mg 61%, Sb 24%"}, {"frequency_cm-1": 292, "symmetry": "E (⊥ c)", "relative_intensity": 0, "raman_active": true, "kinetic_energy": "Mg 36%, O 36%, Sb 23%"}, {"frequency_cm-1": 305, "symmetry": "E (⊥ c)", "relative_intensity": 3, "raman_active": true, "kinetic_energy": "O 77%"}, {"frequency_cm-1": 310, "symmetry": "A (∥ c)", "relative_intensity": 52, "raman_active": true, "kinetic_energy": "Mg 51%, O 49%"}, {"frequency_cm-1": 329, "symmetry": "E (⊥ c)", "relative_intensity": 29, "raman_active": true, "kinetic_energy": "O 71%"}, {"frequency_cm-1": 337, "symmetry": "A (∥ c)", "relative_intensity": 27, "raman_active": true, "kinetic_energy": "Mg 30%, Al 29%, O 27%"}, {"frequency_cm-1": 364, "symmetry": "E (⊥ c)", "relative_intensity": 6, "raman_active": true, "kinetic_energy": "Mg 63%, Al 21%, O 15%"}, {"frequency_cm-1": 418, "symmetry": "E (⊥ c)", "relative_intensity": 41, "raman_active": true, "kinetic_energy": "Al 44%, O 34%, Mg 18%", "motion": "stretches Al–O"}, {"frequency_cm-1": 446, "symmetry": "A (∥ c)", "relative_intensity": 8, "raman_active": true, "kinetic_energy": "Al 46%, Mg 22%, O 20%", "motion": "stretches Al–O"}, {"frequency_cm-1": 450, "symmetry": "A (∥ c)", "relative_intensity": 0, "raman_active": true, "kinetic_energy": "O 82%"}, {"frequency_cm-1": 460, "symmetry": "E (⊥ c)", "relative_intensity": 100, "raman_active": true, "kinetic_energy": "O 62%, Mg 33%"}, {"frequency_cm-1": 466, "symmetry": "A (∥ c)", "relative_intensity": 21, "raman_active": true, "kinetic_energy": "O 93%"}, {"frequency_cm-1": 527, "symmetry": "E (⊥ c)", "relative_intensity": 55, "raman_active": true, "kinetic_energy": "O 80%"}, {"frequency_cm-1": 550, "symmetry": "A (∥ c)", "relative_intensity": 0, "raman_active": true, "kinetic_energy": "O 96%"}, {"frequency_cm-1": 573, "symmetry": "E (⊥ c)", "relative_intensity": 13, "raman_active": true, "kinetic_energy": "O 96%", "motion": "stretches Sb–O and Al–O"}, {"frequency_cm-1": 633, "symmetry": "A (∥ c)", "relative_intensity": 31, "raman_active": true, "kinetic_energy": "O 95%", "motion": "stretches Sb–O"}, {"frequency_cm-1": 690, "symmetry": "E (⊥ c)", "relative_intensity": 24, "raman_active": true, "kinetic_energy": "O 96%", "motion": "stretches Sb–O"}, {"frequency_cm-1": 741, "symmetry": "A (∥ c)", "relative_intensity": 0, "raman_active": true, "kinetic_energy": "O 99%", "motion": "stretches Sb–O and Al–O"}]}, "ground_state": {"method": "r²SCAN", "program": "dft", "energy_above_hull_meV_per_atom": 33, "magnetic_order": "none"}, "notes_on_the_results": {"notes": ["The Born charges, as means over directions and each element's atoms, are 2.05 for Mg, 3.35 for Al, 4.45 for Sb and −1.98 for O. A line's dipole needn't follow from the mean Born charges, since their principal values run from −2.60 to −1.54 for O."]}, "run_times": {"this_property": ["r²SCAN DFPT Γ-point phonons, permittivity and Born charges with their ground state (10 atoms, 98 k-points, further k-points of its own for the field's response): 21 s on 16 vCPUs (AMD EPYC)."]}}